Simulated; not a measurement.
{"formula": "HfZrMoPd", "space_group": "F-43m", "property": "Bader charges", "method": {"name": "r²SCAN, with Bader's analysis of the density", "program": "our DFT code", "known_error": "In our tests on over 100 crystals, our DFT code's and VASP's mean charges of an element differed by 0.01 e in the median, and by about 0.3 e at most, in perchlorates, where our DFT code's match a calculation with all the electrons."}, "notes": ["A Bader charge is not an oxidation state: in a salt it's usually smaller, and in an alloy it also counts how the atoms share the space.", "Our own script averages the atoms' charges, and gives any maximum of the density on a bond between two like atoms of a non-metal or metalloid to those atoms.", "Electrons between the atoms, as in an electride, count as an atom's unless the density has a maximum there.", "The values leave out spin–orbit coupling."], "values": {"mean_charges_e": {"Hf": 1.3, "Zr": 1.37, "Mo": -1.15, "Pd": -1.51}, "mean_basin_volumes_Å3": {"Hf": 14.7, "Zr": 14.1, "Mo": 22.2, "Pd": 21.4}}, "structure": {"cell": {"a": 6.614}, "sites": [["Hf", "4a", 0, 0, 0], ["Zr", "4b", 0.5, 0.5, 0.5], ["Mo", "4c", 0.25, 0.25, 0.25], ["Pd", "4d", 0.75, 0.75, 0.75]], "relaxed_in": "r²SCAN", "starting_structure": "a calculated one from the Alexandria database"}, "ground_state": {"method": "r²SCAN", "program": "our DFT code", "energy_above_hull_meV_per_atom": 56, "magnetic_order": "none"}, "run_times": {"this_property": ["Our DFT code, r²SCAN single point with Bader charges (4 atoms, 14×14×14 k-mesh): 17 s on 4 vCPUs (AMD EPYC)."]}}